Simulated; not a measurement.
{"formula": "Na2MgRhO4", "space_group": "P2/m", "property": "electric field gradients and quadrupole couplings", "method": {"name": "r²SCAN", "program": "dft", "known_error": "In our tests on 74 crystals, none a known magnet or with a U, 83 quadrupole couplings lay typically 10% from the measured ones, but small ones can be far off, and in four salts with nearly degenerate d orbitals Fe's Mössbauer splittings were mostly 1.6 to 3 times too large."}, "notes": ["The gradients are for atoms at rest. Vzz is the tensor's principal value of largest size. A coupling is the size of eQVzz/h, for the isotope's tabulated quadrupole moment Q (Stone, IAEA, INDC(NDS)-0833, 2021). A site's number counts its element's sites in the structure's order.", "The gradients are those of the magnetic state, whose order, uneven filling of the orbitals or slight distortion can give a site a gradient or an asymmetry that the structure's symmetry forbids. Where it makes a site's atoms differ, the largest is given. An NQR line leaves out the hyperfine field of that order, which would split it.", "The remaining notes are on the crystal's structure and ground state.", "Without a U, r²SCAN can turn an insulating oxide or halide with moments into a metal.", "r²SCAN can give a metal moments that are too large, or that the real one lacks, and can choose the wrong order."], "caution": "Some of these results are doubtful; see the notes after them.", "structure": {"cell": {"a": 5.222, "b": 3.082, "c": 5.554, "beta": 108.68}, "sites": [["Na", "1a", 0, 0, 0], ["Na", "1e", 0.5, 0.5, 0], ["Mg", "1f", 0, 0.5, 0.5], ["Rh", "1g", 0.5, 0, 0.5], ["O", "2m", 0.2439, 0, 0.7023], ["O", "2n", 0.2761, 0.5, 0.2973]], "relaxed_in": "r²SCAN", "starting_structure": "a calculated one from the Alexandria database"}, "values": {"sites": {"Na1": {"Vzz_1e21_V_per_m2": -0.74, "asymmetry": 0.15, "Vzz_axis": "at 54° to its shortest bond (to O)", "isotope": "23Na", "quadrupole_coupling_size_MHz": 1.86, "highest_NQR_line_MHz": 0.935}, "Na2": {"Vzz_1e21_V_per_m2": -1.21, "asymmetry": 0.33, "Vzz_axis": "at 46° to its shortest bond (to O)", "isotope": "23Na", "quadrupole_coupling_size_MHz": 3.05, "highest_NQR_line_MHz": 1.55}, "Mg": {"Vzz_1e21_V_per_m2": 0.89, "asymmetry": 0.77, "isotope": "25Mg", "quadrupole_coupling_size_MHz": 4.28, "highest_NQR_line_MHz": 1.18}, "Rh": {"Vzz_1e21_V_per_m2": -5.98, "asymmetry": 0.81}, "O1": {"Vzz_1e21_V_per_m2": 7.94, "asymmetry": 0.36, "isotope": "17O", "quadrupole_coupling_size_MHz": 4.91, "highest_NQR_line_MHz": 1.44}, "O2": {"Vzz_1e21_V_per_m2": -7.94, "asymmetry": 0.54, "isotope": "17O", "quadrupole_coupling_size_MHz": 4.91, "highest_NQR_line_MHz": 1.4}}}, "ground_state": {"method": "r²SCAN", "program": "dft", "energy_above_hull_meV_per_atom": 4, "magnetic_order": "ferromagnetic", "kind_of_order_is_decided_in_this_method": false}, "notes_on_the_results": {"notes": ["At Mg, Rh, O1 and O2, a coarser mesh of k-points may change the gradient by up to a quarter, or by 0.04 × 10²¹ V/m² where it is small.", "Where the asymmetry is near 1, Vzz's sign and axis say little.", "The remaining notes are on the crystal's structure and ground state.", "The magnetic order is undecided, since the lowest states are too close to rank with confidence.", "The ground state leaves out spin–orbit coupling, which is strong on Rh, and can change or remove the moments, and with them the order and any gap."]}, "run_times": {"this_property": ["r²SCAN single point with electric field gradients, 2 runs (8 atoms, spin-polarised): 84 s (2,112 k-points) and 3.0 min (4,576 k-points) on 16 vCPUs (Intel Xeon)."]}}